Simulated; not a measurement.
{"formula": "Zr2Se3S", "space_group": "Pmn2_1", "property": "large polarons", "method": {"name": "r²SCAN+rVV10, by Fröhlich's model and Feynman's solution of it, from the band masses, the Born charges and the vibrations at Γ, with the response to a field in r²SCAN", "program": "dft", "known_error": "In our tests on six simple semiconductors and halides, the electrons' coupling lay within 20% of the value that follows from measurements in five (listed by Devreese, arXiv:cond-mat/0004497) and was half of it in CuCl (whose measured phonon we took from memory), and holes, edges of d or f bands and compounds of Pb, Bi or Po weren't tested."}, "notes": ["Spin–orbit coupling is left out. Where an edge is made of the levels of Se, other than s levels, it can change that carrier's mass severalfold, and the other values change with the mass.", "Masses are in electron masses, at the polar phonons' energy from each band edge, and α is the Fröhlich coupling. The model leaves out short-range forces, which can trap a carrier whatever its α.", "Here k is in the reciprocal vectors of the cell that is given."], "caution": "Some of these results are doubtful; see the notes after them.", "structure": {"cell": {"a": 3.762, "b": 6.513, "c": 12.418}, "sites": [["Zr", "2a", 0, 0.0804, 0], ["Zr", "2a", 0, 0.4146, 0.4987], ["Se", "2a", 0, 0.4163, 0.1253], ["Se", "2a", 0, 0.7491, 0.8703], ["Se", "2a", 0, 0.75, 0.3713], ["S", "2a", 0, 0.0837, 0.6108]], "relaxed_in": "r²SCAN+rVV10", "starting_structure": "a calculated one from the Open Quantum Materials Database"}, "values": {"electron_frohlich_coupling": 1.6, "electron_polaron_binding_meV": 46, "electron_polaron_mass_m_e": 1.2, "hole_frohlich_coupling": 1.03, "hole_polaron_binding_meV": 30, "hole_polaron_mass_m_e": 0.45, "mean_longitudinal_polar_phonon_meV": 29}, "ground_state": {"method": "r²SCAN+rVV10", "program": "dft", "energy_above_hull_meV_per_atom": 7, "magnetic_order": "none"}, "notes_on_the_results": {"notes": ["ε∞ is 9.65 and ε₀ is 35.2, and 1/ε∞ − 1/ε₀, as a mean over directions, is 0.0716. The longitudinal polar modes that screen most lie between 21 and 37 meV.", "Electrons, at the zone-boundary point k = (0.5, 0.5, 0): the conductivity mass is 0.73, and α uses ⟨√m⟩² = 1.1, over 2 bands. Summed over the polar modes, α is 1.60, and with a mean phonon of 28 meV the length √(ħ/2mω) is 11.2 Å. The polaron is bound by 45.7 meV, and its mass is 1.2. With the band's anisotropy, the coupling adds to the polaron's mass, to first order, as α = 2.42 would in a round band. The bands' mixing, which is left out, would make the polaron heavier. By direction and band, the masses run from about 0.29 to 48 or more, so one mass stands for them only roughly. Another valley at a point near k = (0, 0.04, 0), 0.06 eV further from the gap, is left out.", "Holes, at Γ: the conductivity mass is 0.36, and α uses ⟨√m⟩² = 0.43. Summed over the polar modes, α is 1.03, and with a mean phonon of 28 meV the length √(ħ/2mω) is 17.6 Å. The polaron is bound by 29.8 meV, and its mass is 0.45. With the band's anisotropy, the coupling adds to the polaron's mass, to first order, as α = 1.32 would in a round band. By direction and band, the masses run from about 0.16 to 2.2 or more, so one mass stands for them only roughly.", "Each band within 0.12 eV of an edge is calculated out to 0.4 Å⁻¹ from it, and interpolated smoothly between the calculated directions. The conductivity mass is from the carriers' mean squared speed in those bands, by Boltzmann's weights. Their kT is set to two fifths of the phonons' energy, so that a parabolic band's current would be carried at that energy.", "For the coupling and the range of masses, a band is taken as a parabola in each direction, which understates α and the polaron's mass where it flattens further out. Where it doesn't reach the phonons' energy, the parabola is fitted where it comes nearest to that, and is rough. In the coupling, a split-off band counts by its Boltzmann factor at 300 K, or is left out if it's over 0.04 eV away and flat in some direction. A polaron's mass is the conductivity mass times the factor that Feynman's whole solution gives for the ellipsoid that best fits its band.", "The lowest vibration at Γ, at 20 cm⁻¹, is too near zero to tell whether the crystal would distort.", "With so narrow a calculated gap, ε∞ and a light band's mass can be far off, and the polarons' values with them.", "The remaining notes are on the crystal's structure and ground state.", "At its size, the gap in r²SCAN+rVV10 is typically 20 to 40% too narrow, by our tests, and can be under half the real one."]}, "run_times": {"this_property": ["r²SCAN+rVV10 finite-difference Γ-point phonons with their ground state (12 atoms, 80 k-points): 2.1 min on 16 vCPUs (AMD EPYC).", "r²SCAN DFPT permittivity and Born charges with their ground state (12 atoms, 80 k-points, 336-point k-mesh for the density and further k-points of its own for the field's response): 3.0 min on 16 vCPUs (AMD EPYC).", "r²SCAN+rVV10 single point with band energies, 2 runs (12 atoms, 80 k-points, bands at 56 k-points): 12 to 14 s each on 16 vCPUs (AMD EPYC).", "r²SCAN+rVV10 single point with band energies, 2 runs (12 atoms, 80 k-points, bands at 7 k-points): 20 to 21 s each on 4 vCPUs (AMD EPYC).", "r²SCAN+rVV10 single point with band energies (12 atoms, 80 k-points, bands at 169 k-points): 2.9 min on 4 vCPUs (Intel Xeon).", "Together these used 1.7 vCPU-hours."]}}